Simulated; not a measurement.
{"formula": "Fe3Pd2", "space_group": "P4/mmm", "property": "electric field gradients and quadrupole couplings", "method": {"name": "r²SCAN", "program": "our DFT code", "known_error": "In our tests on 74 crystals, none a known magnet or with a U, 83 quadrupole couplings lay typically 10% from the measured ones, but small ones can be far off, and in four salts with nearly degenerate d orbitals Fe's Mössbauer splittings were mostly 1.6 to 3 times too large."}, "notes": ["The gradients are for atoms at rest. Vzz is the tensor's principal value of largest size. A coupling is the size of eQVzz/h, for the isotope's tabulated quadrupole moment Q (Stone, IAEA, INDC(NDS)-0833, 2021). A site's number counts its element's sites in the structure's order.", "The gradients are those of the magnetic state, whose order, uneven filling of the orbitals or slight distortion can give a site a gradient or an asymmetry that the structure's symmetry forbids. Where it makes a site's atoms differ, the largest is given. An NQR line leaves out the hyperfine field of that order, which would split it.", "The remaining notes are on the crystal's structure and ground state.", "r²SCAN puts the magnetic metals Cr, Fe and Co too low in energy beside many of their compounds, so one that has been made can seem unstable, most of all where that element is among its competing phases.", "r²SCAN can give a metal moments that are too large, or that the real one lacks, and can choose the wrong order."], "caution": "Some of these results are doubtful; see the notes after them.", "values": {"sites": {"Fe1": {"Vzz_1e21_V_per_m2": 3.74, "asymmetry": 0.0}, "Fe2": {"Vzz_1e21_V_per_m2": 0.38, "asymmetry": 0.0}, "Fe3": {"Vzz_1e21_V_per_m2": 3.33, "asymmetry": 0.0}, "Fe4": {"Vzz_1e21_V_per_m2": 0.55, "asymmetry": 0.0}, "Pd1": {"Vzz_1e21_V_per_m2": 2.03, "asymmetry": 0.0, "Vzz_axis": "along c", "isotope": "105Pd", "quadrupole_coupling_size_MHz": 32.3, "highest_NQR_line_MHz": 9.7}, "Pd2": {"Vzz_1e21_V_per_m2": 2.37, "asymmetry": 0.0, "Vzz_axis": "along c", "isotope": "105Pd", "quadrupole_coupling_size_MHz": 37.8, "highest_NQR_line_MHz": 11.4}}}, "structure": {"cell": {"a": 2.739, "c": 17.825}, "sites": [["Fe", "1a", 0, 0, 0], ["Fe", "1d", 0.5, 0.5, 0.5], ["Fe", "2g", 0, 0, 0.2071], ["Fe", "2g", 0, 0, 0.4123], ["Pd", "2h", 0.5, 0.5, 0.1031], ["Pd", "2h", 0.5, 0.5, 0.3119]], "relaxed_in": "r²SCAN", "starting_structure": "a guess, made by putting other elements into another crystal's structure, and relaxing or resizing it with learned potentials"}, "ground_state": {"method": "r²SCAN", "program": "our DFT code", "energy_above_hull_meV_per_atom": 13, "magnetic_order": "ferromagnetic"}, "notes_on_the_results": {"notes": ["By Löwdin's projections, Pd1's d orbitals hold 9.35 electrons, and dxy + dx²−y² − (dxz + dyz)/2 − dz² is −0.01, with z along the axis of Vzz; Pd2's d orbitals hold 9.35 electrons, and dxy + dx²−y² − (dxz + dyz)/2 − dz² is 0.00, with z along the axis of Vzz. These counts move charge from anions to cations, so they compare only between sites with like neighbours, and to about 0.03 electron. A positive imbalance makes Vzz more positive, but uneven p orbitals, which aren't counted, often outweigh it.", "The gradient at Pd1 and Pd2 is what is left of large parts that cancel. In our repeats of gradients over 0.3 × 10²¹ V/m² that passed our other checks, our DFT code's and VASP's sizes differed by over a quarter at 3 of 36 sites of Pd and 12 of 55 of Pt.", "At Fe1, Fe2, Fe3 and Fe4, a coarser mesh of k-points may change the gradient by up to a quarter, or by 0.04 × 10²¹ V/m² where it is small."]}, "run_times": {"this_property": ["Our DFT code, r²SCAN single point with electric field gradients, 2 runs (10 atoms, spin-polarised): 68 s (1,444 k-points) and 85 s (2,904 k-points) on 16 vCPUs (AMD EPYC).", "Our DFT code, r²SCAN single point (10 atoms, 676 k-points, spin-polarised): 1.9 min on 4 vCPUs (AMD EPYC).", "Together these used 49 vCPU-minutes."]}}